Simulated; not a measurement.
{"material": "amorphous Hf₀.₆Pr₀.₄O₁.₃₁N₀.₃₃ on monolayer MoSe₂", "family": "amorphous insulators on monolayer channels", "design": {"channel": "MoSe2", "host": "Hf", "guest": "Pr", "share": 0.4, "nitrogen": 0.2}, "what": "one cell of amorphous Hf₀.₆Pr₀.₄O₁.₃₁N₀.₃₃", "formula": "Hf23Pr15N13O49", "method": "Quenched from the melt with the learned potential PET-MAD, which also gave the vibrations, and relaxed with its cell in r²SCAN (our DFT code). The gap with vibrations is from one snapshot, so its difference from the gap at rest is noisy. A gap is at Γ. It passes over one filled level for every 20 anions, and up to as many empty ones that are spread over fewer than ten atoms. The optical permittivity is from r²SCAN in VASP.", "check_against_measurements": {"summary": "This method failed its check, against 20 barriers for holes by photoemission on MoS₂ and WS₂ of one or more layers. A change of insulator was 1.31 eV off (root mean square), where 0.5 was allowed and predicting no change gives 1.28. The values were 1.0 eV off, and the worst, one each of TiO₂ and ZnO, 2.5 eV. Three changes of channel on silica were 0.95 eV off, against 0.57. Six conduction edges by internal photoemission were from 0.4 eV too low to 1.4 eV too high. These figures are from before hydrogen was tethered to the anions in the melt. The channel's gap, which the barrier for electrons subtracts, is unchecked, as are the density, the permittivity and the bonds.", "properties": {}}, "known_limit": "Where our DFT code holds a lanthanide's 4f shell in the core, it uses pslibrary's PAW files with an added f projector. That projector was set by agreement with VASP, so a repeat in VASP isn't wholly independent.", "caveats": ["The learned potential treated Pr as La. DFT has Pr with its 4f shell in the core, so the edges leave out any 4f levels.", "By our own rule, a cell is partly crystallised if its cations' strongest Bragg peak is over half a perfect crystal's. Glassy ones have 0.15 to 0.4 of it, and some lie between.", "The hybrid's gaps of these glasses can miss those of real films by about 2 eV either way. Silica's is 9.9 eV against a measured 8.9 (Afanas'ev and Stesmans, 2000)."], "quench_ps": 14.1, "partly_crystallised": false, "density_g_cm3": 7.956, "optical_permittivity_zz": 4.725, "gap_ev": {"r2scan": 3.027, "hse06": 3.799, "dielectric_dependent_pbe0": 4.244, "dielectric_dependent_pbe0_with_vibrations": 3.693}, "cations": {"Hf": {"anions_around": 5.739, "median_bond_angstrom": 2.089}, "Pr": {"anions_around": 6.733, "median_bond_angstrom": 2.487}}, "largest_force_left_ev_angstrom": 0.058, "structure_from_learned_potential": {"lattice_angstrom": [[11.489, 0.0, 0.0], [0.0, 11.489, 0.0], [0.0, 0.0, 11.489]], "sites_fractional": [["Hf", 0.9935, 0.5921, 0.0103], ["Hf", 0.7487, 0.1054, 0.449], ["Hf", 0.4396, 0.1183, 0.4057], ["Pr", 0.279, 0.6502, 0.7015], ["Pr", 0.7693, 0.4026, 0.5493], ["O", 0.9104, 0.3221, 0.6567], ["N", 0.1172, 0.7168, 0.0709], ["Hf", 0.6931, 0.8289, 0.3564], ["O", 0.1828, 0.1611, 0.6149], ["O", 0.5965, 0.5238, 0.622], ["O", 0.3155, 0.5187, 0.0405], ["N", 0.8475, 0.0086, 0.8252], ["O", 0.3301, 0.7347, 0.8924], ["Hf", 0.7018, 0.0904, 0.8817], ["O", 0.3726, 0.8412, 0.689], ["O", 0.1207, 0.3403, 0.7802], ["O", 0.1387, 0.892, 0.2933], ["O", 0.64, 0.9522, 0.971], ["Pr", 0.5008, 0.8556, 0.8501], ["N", 0.412, 0.2683, 0.5616], ["Pr", 0.5196, 0.0325, 0.1337], ["O", 0.614, 0.0154, 0.7399], ["Hf", 0.8803, 0.6829, 0.521], ["N", 0.903, 0.769, 0.365], ["Hf", 0.9562, 0.4195, 0.7922], ["O", 0.5323, 0.7842, 0.4105], ["Pr", 0.2947, 0.349, 0.1834], ["Hf", 0.5779, 0.6908, 0.5631], ["O", 0.0679, 0.3487, 0.3806], ["O", 0.1467, 0.6384, 0.3331], ["O", 0.423, 0.0347, 0.9548], ["O", 0.9471, 0.8752, 0.1298], ["O", 0.6147, 0.7043, 0.9612], ["Pr", 0.6812, 0.5635, 0.8406], ["N", 0.266, 0.2754, 0.9774], ["Pr", 0.4406, 0.4497, 0.4756], ["Hf", 0.0979, 0.527, 0.4547], ["O", 0.8722, 0.0678, 0.585], ["O", 0.1972, 0.909, 0.5301], ["O", 0.1078, 0.1984, 0.18], ["Hf", 0.2639, 0.1004, 0.9318], ["O", 0.6471, 0.7739, 0.7014], ["O", 0.8628, 0.5063, 0.9259], ["O", 0.4353, 0.0377, 0.5629], ["O", 0.0945, 0.114, 0.3895], ["Hf", 0.9771, 0.6821, 0.7442], ["Hf", 0.7706, 0.9275, 0.6696], ["Pr", 0.4909, 0.299, 0.9442], ["O", 0.3913, 0.7397, 0.1738], ["O", 0.8912, 0.2603, 0.1484], ["Hf", 0.9642, 0.2162, 0.303], ["O", 0.9138, 0.2779, 0.8889], ["N", 0.7177, 0.6515, 0.4566], ["Hf", 0.1895, 0.2483, 0.4609], ["N", 0.374, 0.9911, 0.3024], ["O", 0.0719, 0.1161, 0.9436], ["O", 0.4154, 0.4806, 0.2837], ["O", 0.6598, 0.215, 0.5602], ["O", 0.9302, 0.7366, 0.9119], ["Pr", 0.5381, 0.5805, 0.1482], ["Hf", 0.8023, 0.5876, 0.2977], ["Pr", 0.0489, 0.9089, 0.9674], ["N", 0.8626, 0.5623, 0.695], ["O", 0.6188, 0.2352, 0.7998], ["O", 0.2266, 0.4181, 0.5305], ["O", 0.3695, 0.1673, 0.7731], ["Hf", 0.0356, 0.7589, 0.2337], ["Pr", 0.3312, 0.7953, 0.3724], ["Hf", 0.2897, 0.3041, 0.6916], ["Pr", 0.9895, 0.1414, 0.7422], ["O", 0.6975, 0.6986, 0.2141], ["N", 0.0811, 0.6354, 0.5932], ["O", 0.8796, 0.0656, 0.3357], ["O", 0.0877, 0.5649, 0.8439], ["N", 0.7115, 0.9369, 0.4943], ["N", 0.3036, 0.2116, 0.3374], ["O", 0.5993, 0.4549, 0.0007], ["O", 0.4712, 0.2558, 0.1425], ["O", 0.195, 0.9911, 0.8029], ["Hf", 0.2853, 0.9851, 0.6495], ["Hf", 0.5288, 0.1643, 0.6646], ["Hf", 0.2216, 0.4322, 0.9085], ["Pr", 0.7609, 0.8219, 0.0575], ["N", 0.3411, 0.4508, 0.7783], ["O", 0.9191, 0.5246, 0.4306], ["O", 0.6584, 0.1743, 0.0308], ["O", 0.2237, 0.0067, 0.08], ["N", 0.9096, 0.8151, 0.6415], ["O", 0.8159, 0.2764, 0.3849], ["Hf", 0.2116, 0.0514, 0.25], ["Hf", 0.0218, 0.2586, 0.031], ["O", 0.5998, 0.1395, 0.3357], ["Hf", 0.2865, 0.6891, 0.0491], ["O", 0.4012, 0.6419, 0.5395], ["Pr", 0.6827, 0.2834, 0.196], ["Pr", 0.0016, 0.9421, 0.4659], ["O", 0.6833, 0.4693, 0.2699], ["O", 0.0744, 0.4294, 0.032], ["O", 0.9241, 0.6127, 0.1707], ["O", 0.6718, 0.9255, 0.2151]]}, "structure_after_r2scan": {"lattice_angstrom": [[11.23, -0.003, -0.058], [-0.003, 11.499, 0.16], [-0.058, 0.16, 11.615]], "sites_fractional": [["Hf", 0.9843, 0.5915, 0.0104], ["Hf", 0.7546, 0.117, 0.4504], ["Hf", 0.4542, 0.1077, 0.4091], ["Pr", 0.2746, 0.6461, 0.6982], ["Pr", 0.7703, 0.4112, 0.5495], ["O", 0.9035, 0.3193, 0.665], ["N", 0.1095, 0.7184, 0.0639], ["Hf", 0.6919, 0.8351, 0.3579], ["O", 0.1794, 0.1642, 0.6215], ["O", 0.5937, 0.5156, 0.6222], ["O", 0.3156, 0.5195, 0.0482], ["N", 0.8569, 0.0006, 0.8268], ["O", 0.3301, 0.725, 0.8908], ["Hf", 0.707, 0.0858, 0.8812], ["O", 0.3647, 0.8356, 0.6909], ["O", 0.1195, 0.3432, 0.7829], ["O", 0.1366, 0.8977, 0.2879], ["O", 0.6411, 0.9489, 0.97], ["Pr", 0.5035, 0.8484, 0.8477], ["N", 0.4012, 0.269, 0.5658], ["Pr", 0.505, 0.0301, 0.1239], ["O", 0.6189, 0.0154, 0.7388], ["Hf", 0.8909, 0.6845, 0.5124], ["N", 0.8977, 0.7785, 0.3582], ["Hf", 0.9513, 0.4148, 0.797], ["O", 0.5321, 0.7836, 0.4181], ["Pr", 0.2994, 0.339, 0.1833], ["Hf", 0.578, 0.6857, 0.563], ["O", 0.0882, 0.3547, 0.3763], ["O", 0.148, 0.6486, 0.3309], ["O", 0.4189, 0.0127, 0.9358], ["O", 0.943, 0.8833, 0.1181], ["O", 0.6087, 0.7, 0.9644], ["Pr", 0.6767, 0.5638, 0.8421], ["N", 0.2621, 0.2779, 0.976], ["Pr", 0.4455, 0.4479, 0.4784], ["Hf", 0.1046, 0.5289, 0.4499], ["O", 0.8773, 0.0687, 0.5883], ["O", 0.1955, 0.9084, 0.5272], ["O", 0.1164, 0.2043, 0.1854], ["Hf", 0.2647, 0.101, 0.9308], ["O", 0.6428, 0.7668, 0.7014], ["O", 0.8562, 0.498, 0.9265], ["O", 0.4336, 0.0399, 0.5729], ["O", 0.102, 0.1207, 0.397], ["Hf", 0.9685, 0.6768, 0.7424], ["Hf", 0.7735, 0.929, 0.6643], ["Pr", 0.4945, 0.2972, 0.9398], ["O", 0.3882, 0.7403, 0.1718], ["O", 0.8958, 0.2625, 0.1505], ["Hf", 0.9738, 0.2254, 0.3065], ["O", 0.9152, 0.2678, 0.8931], ["N", 0.7193, 0.6436, 0.4586], ["Hf", 0.2068, 0.2496, 0.4676], ["N", 0.3847, 0.9838, 0.3134], ["O", 0.0771, 0.1067, 0.9571], ["O", 0.4122, 0.4751, 0.286], ["O", 0.6518, 0.2228, 0.5538], ["O", 0.9114, 0.7283, 0.9051], ["Pr", 0.5318, 0.5733, 0.1455], ["Hf", 0.7941, 0.5866, 0.2973], ["Pr", 0.0241, 0.9071, 0.9409], ["N", 0.8561, 0.5569, 0.6955], ["O", 0.6245, 0.2337, 0.7983], ["O", 0.2302, 0.4229, 0.5394], ["O", 0.3736, 0.1808, 0.7831], ["Hf", 0.0312, 0.7697, 0.2245], ["Pr", 0.3284, 0.7869, 0.3696], ["Hf", 0.2859, 0.3138, 0.6986], ["Pr", 0.9965, 0.1458, 0.7423], ["O", 0.6809, 0.6977, 0.2223], ["N", 0.0763, 0.6326, 0.5876], ["O", 0.8837, 0.0751, 0.3368], ["O", 0.0854, 0.5668, 0.8425], ["N", 0.7097, 0.9458, 0.4919], ["N", 0.3175, 0.2044, 0.3431], ["O", 0.5988, 0.4508, 0.0019], ["O", 0.4735, 0.2463, 0.1367], ["O", 0.184, 0.9942, 0.8005], ["Hf", 0.2804, 0.9798, 0.6495], ["Hf", 0.5271, 0.1681, 0.6674], ["Hf", 0.2239, 0.439, 0.9149], ["Pr", 0.7509, 0.8153, 0.0681], ["N", 0.3458, 0.4545, 0.7862], ["O", 0.9235, 0.5251, 0.4247], ["O", 0.6566, 0.1685, 0.0256], ["O", 0.2725, 0.0443, 0.099], ["N", 0.9094, 0.8128, 0.6334], ["O", 0.8263, 0.2848, 0.3899], ["Hf", 0.2229, 0.0559, 0.261], ["Hf", 0.0277, 0.2549, 0.034], ["O", 0.6103, 0.1448, 0.3311], ["Hf", 0.2831, 0.6904, 0.0474], ["O", 0.3956, 0.6385, 0.5363], ["Pr", 0.6863, 0.2789, 0.1881], ["Pr", 0.0001, 0.9456, 0.4604], ["O", 0.681, 0.4647, 0.2634], ["O", 0.0693, 0.4296, 0.0297], ["O", 0.9093, 0.6232, 0.1638], ["O", 0.6633, 0.9255, 0.2149]]}, "run_times": ["r²SCAN and HSE06 on the channel in our DFT code, 2 runs (3 to 12 atoms): 10 to 58 s each on 16 vCPUs (AMD EPYC).", "melt, quench and vibrations of the glass with PET-MAD, 6 runs (100 atoms): 880 to 1,924 s each on 4 vCPUs (AMD EPYC, Intel Xeon).", "r²SCAN relaxation of the glass in our DFT code, 6 runs (100 atoms): 159 to 1,098 s each on 16 vCPUs (AMD EPYC).", "levels of the glass in our DFT code, once with HSE06 and twice with dielectric-dependent PBE0, 6 runs (100 atoms): 478 to 856 s each on 16 vCPUs (AMD EPYC, Intel Xeon).", "melt and quench of the film with PET-MAD, 16 runs (130 atoms): 857 to 2,210 s each on 4 vCPUs (AMD EPYC, Intel Xeon).", "relaxation of the sheet on the film with PET-MAD and D3, 16 runs (166 atoms): 291 to 896 s each on 4 vCPUs (AMD EPYC, Intel Xeon).", "r²SCAN+rVV10 relaxation of the stack in our DFT code, 16 runs (166 atoms): 149 to 264 s each on 16 vCPUs (AMD EPYC, Intel Xeon)."]}